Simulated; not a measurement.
{"formula": "K6Co3Cl14", "space_group": "P1", "property": "magnetic ground state among collinear orders", "method": {"name": "r²SCAN+U+rVV10 (U = 2.3 eV on Co)", "program": "dft", "known_error": "On oxides and halides with a U in our tests, it told rightly whether a magnet has a net moment or is an antiferromagnet in 158 of 184, missed measured ordered moments by 0.3 μB on average, and gave an order to 10 of 11 that really have none. Its competing phases and elements may have used any of our builds. Put on one zero, their energies agreed within 0.13 meV per atom in nine of ten, but about one magnetic run in fifty ended in another state."}, "notes": ["The moments are spins alone, and a site's is that within a sphere whose radius is about 0.4 of its atom's shortest bond.", "A label such as Co1 counts that element's sites, in the structure's order.", "In our tests on five chlorides and bromides, the gap in r²SCAN with a U was up to 1.5 eV too narrow.", "With a U, an order of the d orbitals can distort a crystal far more than it really does."], "caution": "Some of these results are doubtful; see the notes after them.", "values": {"magnetic_order": "ferrimagnetic", "kind_of_order_is_decided_in_this_method": false, "net_moment_μB_per_formula_unit": 5.0, "magnetisation_T": 0.093, "site_moments_μB": {"Co1": -2.58, "Co2": 2.85, "Co3": 2.98, "Cl8": -0.04, "Cl4": 0.14, "Cl3": -0.03, "Cl2": -0.03, "Cl10": 0.17, "Cl9": 0.19, "Cl11": 0.18, "Cl14": 0.14, "Cl12": 0.11, "Cl13": 0.13, "Cl5": 0.13, "Cl7": 0.13, "Cl6": 0.11}, "list_of_orders": [{"order": "the ground state's order (spins opposed in none of the Co1–Co1 pairs at 6.12 Å, none of the Co2–Co3 pairs at 6.30 Å and all of the Co1–Co3 pairs at 6.58 Å)", "energy_meV_per_magnetic_atom": -0.6}, {"order": "spins opposed in none of the Co1–Co1 pairs at 6.12 Å, all of the Co2–Co3 pairs at 6.30 Å and none of the Co1–Co3 pairs at 6.58 Å", "energy_meV_per_magnetic_atom": -0.4}, {"order": "parallel spins", "energy_meV_per_magnetic_atom": 0}, {"order": "spins opposed in all of the Co1–Co1 pairs at 6.12 Å, none of the Co2–Co3 pairs at 6.30 Å and none of the Co1–Co3 pairs at 6.58 Å", "energy_meV_per_magnetic_atom": 0.2}]}, "structure": {"cell": {"a": 6.118, "b": 10.809, "c": 10.885, "alpha": 60.27, "beta": 89.55, "gamma": 89.61}, "sites": [["K", "1a", 0, 0, 0], ["K", "1a", 0.0003, 0.4899, 0.4131], ["K", "1a", 0.0091, 0.9036, 0.5065], ["K", "1a", 0.4629, 0.276, 0.2677], ["K", "1a", 0.4645, 0.7604, 0.8685], ["K", "1a", 0.4668, 0.3618, 0.7844], ["Co", "1a", 0.0423, 0.4658, 0.9747], ["Co", "1a", 0.5632, 0.7965, 0.3053], ["Co", "1a", 0.7052, 0.1316, 0.6403], ["Cl", "1a", 0.1632, 0.5552, 0.1134], ["Cl", "1a", 0.1644, 0.6063, 0.7476], ["Cl", "1a", 0.167, 0.2379, 0.0602], ["Cl", "1a", 0.2042, 0.7955, 0.3017], ["Cl", "1a", 0.4864, 0.0027, 0.5618], ["Cl", "1a", 0.4872, 0.052, 0.854], ["Cl", "1a", 0.4866, 0.3415, 0.5109], ["Cl", "1a", 0.6734, 0.4649, 0.9752], ["Cl", "1a", 0.6759, 0.7108, 0.1731], ["Cl", "1a", 0.682, 0.6684, 0.5213], ["Cl", "1a", 0.6847, 0.011, 0.2309], ["Cl", "1a", 0.9244, 0.2088, 0.4285], ["Cl", "1a", 0.9249, 0.2622, 0.7167], ["Cl", "1a", 0.9258, 0.9247, 0.7699]], "relaxed_in": "r²SCAN+U+rVV10 (U = 2.3 eV on Co)", "starting_structure": "a calculated one from the Alexandria database"}, "ground_state": {"method": "r²SCAN+U+rVV10", "program": "dft", "energy_above_hull_meV_per_atom": 45}, "notes_on_the_results": {"notes": ["By their coarse meshes of k-points, the list's energies can be several meV off.", "The crystal's relaxation began in space group P3 with 23 atoms in the primitive cell, and didn't keep that symmetry.", "The magnetic order is undecided, since the lowest states are too close to rank with confidence. One of them has a net moment of 3.0 μB per formula unit, and the values are for another. Spins are parallel out to 6.35 Å, and opposed in all of the Co1–Co3 pairs at 6.58 Å and in all at 6.61 Å.", "This is the lowest state found from 28 collinear starts. The list's distances and energies, per Co, are from rougher runs with fewer k-points, on one structure close to the final one. With the two compared states relaxed and with the full k-points, this state lies 0.6 meV per Co below parallel spins. In the rougher runs, an opposed order at +0.2 meV per Co has a gap in r²SCAN+U+rVV10 that is 0.08 eV wider than parallel spins'. The list leaves out further states.", "Parallel spins end 30 meV per Co lower from a later start than from their first one, which may come from another structure, other moments or another filling of the orbitals.", "The electrons with a U may settle in several states, and this is the lowest that a search found in this cell. The orbitals with a U have less symmetry than the starting structure, and the atoms were free to follow. A run that starts from free atoms' orbitals, with high parallel spins, ends instead in a metal. That lies 4 meV per atom above the lowest state that a search of the orbitals finds, with both on a starting guess that a learned potential had relaxed and DFT hadn't."]}}